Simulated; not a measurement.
{"stack_from_the_bottom_up": "Mo(110) | about 7.5 F atoms per nm² | Ru(0001)", "subject": "The electrical resistance and the adhesion of a join that holds foreign atoms, such as an etch, a precursor or the air leaves, as at the floor of a via in a chip's wiring.", "series": ["Mo(110) | about 7.5 F atoms per nm² | another conductor (what changes is that conductor, and with it the match of the lattices)", "Ru(0001) | about 7.5 F atoms per nm² | another conductor (what changes is that conductor, and with it the match of the lattices)", "About 7.5 foreign atoms per nm² between Mo(110) and Ru(0001) (what changes is their element)"], "method": {"structure": "Plane-wave PAW r²SCAN in our DFT code, at 0 K, with a smooth cutoff centred on 570 eV and no spin–orbit coupling. The slab has 147 atoms and 97 Å², with vacuum beyond it and a dipole correction. Its crystals share one plane lattice, at which each bulk was relaxed along the normal. Each lead's outer planes keep that bulk's spacing, and the upper ones move as one block. The rest was relaxed with 10 k-points in the plane and 0.2 eV of Gaussian smearing, without spin.", "search": "The learned potentials PET-MAD-XS and PET-MAD proposed forms, in 1,800 relaxations and short anneals. Those varied each crystal's translation and twin, the foreign atoms' places, and the number of each lead's atoms at its face (by whole formula units), which come from or go to its bulk. 4 of 4 independent searches ended within 0.01 J/m² of PET-MAD's lowest. r²SCAN relaxed 12 forms, and the lowest that kept both leads' crystals whole is given, whose start PET-MAD had put 0.03 J/m² over its own. The faces, their orientation and the repeat were chosen, and the foreign atoms were kept at the join and from forming a gas's molecules, so their loss wasn't tried.", "resistance": "Landauer transmission at zero bias between two semi-infinite perfect crystals, from plane-wave PAW DFT in our DFT code, in r²SCAN, PBEsol and LAK (the meta-GGA of Lebeda, Aschebrock and Kümmel), all on one structure. The junction's potential comes from a slab of 307 atoms, with about 15 Å or more of each crystal, k-points that span 38 Å or more, a Gaussian smearing of 0.1 eV and no search for lower electronic states. Each crystal's potential comes from a bulk run of its own. The plane waves fade out smoothly around 570 eV in r²SCAN, 510 eV in PBEsol and 570 eV in LAK. The conductance per area, G, is averaged over the electrons' energies at 300 K, with the atoms at rest, and is summed over 50 inequivalent k-points in r²SCAN, on a fixed mesh of 12×8. With G₁ and G₂ the perfect crystals' ballistic conductances, the specific resistance is 1/G − (1/G₁ + 1/G₂)/2, a formula that takes the arriving electrons' directions to be randomised. 1 fΩ m² is 10⁻¹⁵ Ω m².", "adhesion": "The work of separation is the least that was found for a cut at the join, with the foreign atoms free to take any place on either face, so a fast crack may need more. The leads' atoms only relax after each such move, though that can rebuild a face. None comes from or goes to the bulk on parting, so the faces keep any vacancies of the join. The potentials relaxed 1,003 partings, and r²SCAN their best 6. Those came from two independent searches, whose works agreed within 0.01 J/m². They tried other places for the foreign atoms only in cuts that ran among them or within about a plane of the nearest, though then from any depth, and only relaxed the other cuts. Each half keeps the stack's plane lattice, and was shaken and relaxed by r²SCAN, with no other search for reconstructions. The energies are single points with 18 k-points and 0.15 eV of smearing, extrapolated to none, each with a search for lower electronic states, which tries other magnetic orders in r²SCAN only. PBEsol and RPBE use r²SCAN's structures, scaled evenly to their own mean volume of the two leads."}, "checks_and_errors": {"resistance": "This method missed its lab check. On sharp joins of 27 pairs of elemental metals, the main method differed from the resistances measured in cold, mostly sputtered multilayers by a factor of 1.8 on average, with 16 too high, and several off by over threefold. A magnet counted by a quarter of the sum of its two spins' resistances. Without the 4 pairs that mix most in those samples the mean factor was 1.6. Where two pairs' measurements differ by over 75%, it ordered them rightly 83% of the time. Through a layer of h-BN it was many orders of magnitude under the one measurement, whose transferred sheet may not have been in clean contact. We found no usable measurement for a conducting liner, a residue or a compound's join. As a second code, SIESTA with TBtrans repeated 88 of our smaller junctions in PBEsol, on the same structures and by the same formula. Of those, 53 had a liner or residue, and 81 were drawn at random. It gave no result on 2 more. It hadn't finished 2 more. Our DFT code's whole resistance differed from SIESTA's by a median 1.9%, and by at most 17%.", "adhesion": "Works of adhesion missed our lab check, on 12 similar pairs, nearly all with Cu. Clean cells at 0 K differed from the measurements, most of which were made hot, by 99% of their size on average (10 too high).", "our_tests_of_these_stacks": "In 12 stacks, longer leads with refined k-points moved the resistance by under 4%, but by 9% through graphene. In eight, denser k-points moved the work by under 1%. The structure is far less sure. Nearly tied forms have differed twofold in resistance. In ten such joins a repeat of 1.6 to 2 times the area, with nearly the same amount, changed the resistance by a median 11% and by up to 33%. It changed the work by a median 11% and by up to 43%, except that the weakest join's doubled. Those changes include any misses of the searches. In 12 drawn at random, a search of twice the effort from another seed ended over 0.01 J/m² lower twice and higher twice, by up to 0.09 J/m² (about 4% of a typical work). ", "limits": "A join with foreign atoms is in the lowest form that was found with the conductors' faces free to rearrange, and not as a process would leave it. Leads of one conductor are aligned or twinned, so their clean join has no ordinary grain boundary and little or no resistance, whereas two conductors' has its own. The repeat is too small for wide islands. Semilocal functionals can make an oxide or a halide conduct too well."}, "layers_in_r²SCAN": {"lower Mo": {"crystal": "bcc", "surface_cells": 14, "principal_strains_in_the_plane_percent": [-0.3, -1.3], "strain_along_the_normal_percent": 0.8}, "F": {"atoms": {"F": 7}, "atoms_per_nm2": 7.2, "range_of_their_heights_A": 1.35}, "upper Ru": {"crystal": "hcp", "surface_cells": 15, "principal_strains_in_the_plane_percent": [1.4, 0.3], "strain_along_the_normal_percent": -0.5, "least_angle_between_its_closest_rows_and_those_of_the_crystal_below_deg": 11}, "atoms_added_to_the_lower_and_the_upper_lead's_perfect_face": [-5, 0]}, "resistance": {"by_method": {"r²SCAN": {"specific_resistance_fOhm_m2": 1.14, "conductance_per_fOhm_m2": 0.5369, "perfect_crystal's_ballistic_conductance_per_fOhm_m2": {"lower Mo": 1.18, "upper Ru": 1.67}, "percent_of_channels_reflected": {"lower Mo": 54.5, "upper Ru": 67.8}, "percent_that_must_reflect_for_want_of_a_channel_at_the_same_wavevector_of_this_cell": {"lower Mo": 0.0, "upper Ru": 29.0}, "change_in_the_resistance_on_every_other_k_point_percent": -0.8}, "PBEsol": {"specific_resistance_fOhm_m2": 1.09, "conductance_per_fOhm_m2": 0.5547, "perfect_crystal's_ballistic_conductance_per_fOhm_m2": {"lower Mo": 1.22, "upper Ru": 1.66}, "percent_of_channels_reflected": {"lower Mo": 54.5, "upper Ru": 66.5}, "percent_that_must_reflect_for_want_of_a_channel_at_the_same_wavevector_of_this_cell": {"lower Mo": 0.0, "upper Ru": 26.0}, "change_in_the_resistance_on_every_other_k_point_percent": -0.9}, "LAK": {"specific_resistance_fOhm_m2": 1.19, "conductance_per_fOhm_m2": 0.518, "perfect_crystal's_ballistic_conductance_per_fOhm_m2": {"lower Mo": 1.14, "upper Ru": 1.68}, "percent_of_channels_reflected": {"lower Mo": 54.5, "upper Ru": 69.1}, "percent_that_must_reflect_for_want_of_a_channel_at_the_same_wavevector_of_this_cell": {"lower Mo": 0.0, "upper Ru": 32.0}, "change_in_the_resistance_on_every_other_k_point_percent": -0.5}}, "range_across_methods_as_percent_of_their_mean": 9.0, "what_it_adds_to_a_via_of_10_by_10_nm_in_r²SCAN_ohm": 11.4}, "adhesion": {"the weakest cut": {"work_of_separation_J_m2": {"r²SCAN": 2.53, "PBEsol": 2.61, "RPBE": 1.8}, "F_atoms_on_each_half": {"lower": 2, "upper": 5}, "outer_layers_of_each_relaxed_half_ending_at_its_face": {"lower": "14 Mo / 14 Mo / 2 F", "upper": "15 Ru / 9 Mo / 5 F"}, "work_functions_of_the_parted_faces_in_r²SCAN_eV": {"lower half": 4.68, "upper half": 5.07}}}, "other_low_forms": [{"r²SCAN_energy_over_the_given_form_J_m2": 0.01, "atoms_added_to_the_lower_and_the_upper_lead's_perfect_face": [-4, 0], "r²SCAN_specific_resistance_fOhm_m2": 1.1}, {"r²SCAN_energy_over_the_given_form_J_m2": 0.011, "atoms_added_to_the_lower_and_the_upper_lead's_perfect_face": [-4, 0], "r²SCAN_specific_resistance_fOhm_m2": 1.14}], "with_copper_for_comparison": {"Cu(111) | about 7.5 F atoms per nm² | Cu(111)": {"specific_resistance_fOhm_m2": {"r²SCAN": 1.11, "PBEsol": 1.05, "LAK": 1.14}, "work_of_separation_J_m2": {"r²SCAN": 1.47, "PBEsol": 1.47, "RPBE": 0.62}, "notes": ["On parting, 1 Cu of the leads moved by over 1 Å (up to 2.7), and the work includes whatever that rebuilding gains."]}}, "bonds_and_charges_in_r²SCAN": {"F": {"its_atoms": {"F": {"atoms": 7, "mean_bader_charge_e": -0.71}}, "their_neighbours": {"F-F": {"shortest_A": 2.35}, "F-Mo": {"shortest_A": 2.04, "within_2.42_A": {"for_each_atom": 2.1, "mean_A": 2.15}}, "F-Ru": {"shortest_A": 2.08, "within_2.42_A": {"for_each_atom": 0.3, "mean_A": 2.14}}}, "the_leads'_atoms_within_its_range_of_heights": {"Mo": {"atoms": 9, "mean_bader_charge_e": 0.42}}, "the_leads'_atoms_that_it_touches_beyond_that_range": {"Mo": {"atoms": 6, "mean_bader_charge_e": 0.31}, "Ru": {"atoms": 2, "mean_bader_charge_e": 0.15}}}, "the leads' deeper relaxed planes": {"lower Mo": {"Mo": {"atoms": 22, "mean_bader_charge_e": 0.02}}, "upper Ru": {"Ru": {"atoms": 30, "mean_bader_charge_e": 0.01}}}, "net_bader_charge_e_per_nm2": {"F": -5.2}}, "notes": ["From the bottom up, the repeat's layers of atoms around the F are 14 Mo / 14 Mo / 1 F / 9 Mo + 6 F / 15 Ru / 15 Ru, with 2.2, 1.2, 1.0, 2.3 and 2.1 Å between their mean heights. The plane there that the fewest bonds between the leads' atoms cross has 62% as many as in the lower crystal, counting a bond as fading from 2.77 to 3.1 Å.", "On parting, 3 Mo of the leads moved by over 1 Å (up to 1.7), and the work includes whatever that rebuilding gains."], "structure": {"about": "The relaxed slab. Its first 28 atoms and its next 30 are perfect crystal, which the lower and the upper lead continue.", "cell_A": [[8.1495, 0.0, 0.0], [1.4341, 11.8579, 0.0], [0.0, 0.0, 34.0]], "atoms_A": [["Mo", 6.026, 1.694, 8.745], ["Mo", 6.915, 4.235, 8.745], ["Mo", 7.805, 6.776, 8.745], ["Mo", 8.694, 9.317, 8.745], ["Mo", 0.0, 0.0, 8.745], ["Mo", 0.889, 2.541, 8.745], ["Mo", 1.779, 5.082, 8.745], ["Mo", 2.668, 7.623, 8.745], ["Mo", 3.558, 10.164, 8.745], ["Mo", 3.013, 0.847, 8.745], ["Mo", 3.902, 3.388, 8.745], ["Mo", 4.792, 5.929, 8.745], ["Mo", 5.681, 8.47, 8.745], ["Mo", 6.571, 11.011, 8.745], ["Mo", 7.532, 2.117, 6.5], ["Mo", 8.422, 4.658, 6.5], ["Mo", 1.162, 7.199, 6.5], ["Mo", 2.051, 9.74, 6.5], ["Mo", 1.506, 0.424, 6.5], ["Mo", 2.396, 2.964, 6.5], ["Mo", 3.285, 5.505, 6.5], ["Mo", 4.175, 8.046, 6.5], ["Mo", 5.064, 10.587, 6.5], ["Mo", 4.519, 1.27, 6.5], ["Mo", 5.409, 3.811, 6.5], ["Mo", 6.298, 6.352, 6.5], ["Mo", 7.188, 8.893, 6.5], ["Mo", 8.077, 11.434, 6.5], ["Ru", 9.095, 11.79, 24.118], ["Ru", 6.378, 11.79, 24.118], ["Ru", 3.662, 11.79, 24.118], ["Ru", 0.885, 2.303, 24.118], ["Ru", 6.318, 2.303, 24.118], ["Ru", 3.601, 2.303, 24.118], ["Ru", 2.258, 4.675, 24.118], ["Ru", 7.691, 4.675, 24.118], ["Ru", 4.975, 4.675, 24.118], ["Ru", 3.631, 7.047, 24.118], ["Ru", 0.915, 7.047, 24.118], ["Ru", 6.348, 7.047, 24.118], ["Ru", 5.005, 9.418, 24.118], ["Ru", 2.288, 9.418, 24.118], ["Ru", 7.721, 9.418, 24.118], ["Ru", 7.734, 10.996, 26.239], ["Ru", 5.017, 10.996, 26.239], ["Ru", 2.301, 10.996, 26.239], ["Ru", 7.673, 1.51, 26.239], ["Ru", 4.957, 1.51, 26.239], ["Ru", 2.24, 1.51, 26.239], ["Ru", 0.897, 3.882, 26.239], ["Ru", 6.33, 3.882, 26.239], ["Ru", 3.614, 3.882, 26.239], ["Ru", 2.27, 6.253, 26.239], ["Ru", 7.704, 6.253, 26.239], ["Ru", 4.987, 6.253, 26.239], ["Ru", 3.644, 8.625, 26.239], ["Ru", 9.077, 8.625, 26.239], ["Ru", 6.36, 8.625, 26.239], ["Mo", 8.303, 4.593, 15.517], ["Mo", 5.383, 3.842, 15.475], ["Mo", 3.319, 5.6, 15.488], ["Mo", 4.347, 8.136, 15.47], ["Mo", 6.334, 6.363, 15.502], ["Mo", 7.342, 9.044, 15.395], ["Mo", 2.418, 3.123, 15.453], ["Mo", 1.145, 7.18, 15.5], ["Mo", 2.089, 9.661, 15.565], ["Mo", 2.902, 0.931, 13.217], ["Mo", 3.837, 3.454, 13.253], ["Mo", 4.794, 5.953, 13.235], ["Mo", 5.764, 8.469, 13.221], ["Mo", 6.634, 10.896, 13.112], ["Mo", 6.026, 1.747, 13.287], ["Mo", 6.861, 4.277, 13.199], ["Mo", 7.825, 6.786, 13.24], ["Mo", 8.756, 9.295, 13.192], ["Mo", 1.459, 11.827, 13.207], ["Mo", 0.798, 2.546, 13.183], ["Mo", 1.752, 5.107, 13.242], ["Mo", 2.717, 7.639, 13.245], ["Mo", 3.638, 10.131, 13.194], ["Mo", 4.494, 1.297, 11.026], ["Mo", 5.387, 3.815, 10.984], ["Mo", 6.306, 6.353, 10.984], ["Mo", 7.214, 8.857, 10.941], ["Mo", 8.079, 11.439, 11.009], ["Mo", 7.501, 2.122, 11.01], ["Mo", 8.418, 4.665, 10.988], ["Mo", 1.179, 7.194, 10.988], ["Mo", 2.073, 9.746, 10.978], ["Mo", 1.494, 0.432, 11.01], ["Mo", 2.369, 2.979, 10.987], ["Mo", 3.285, 5.512, 10.994], ["Mo", 4.188, 8.049, 10.985], ["Mo", 5.088, 10.595, 11.012], ["Ru", 7.706, 11.012, 17.856], ["Ru", 4.993, 10.978, 17.845], ["Ru", 2.285, 11.002, 17.859], ["Ru", 7.683, 1.511, 17.854], ["Ru", 4.994, 1.543, 17.828], ["Ru", 2.253, 1.464, 17.831], ["Ru", 0.999, 3.852, 17.828], ["Ru", 6.421, 3.877, 17.755], ["Ru", 3.655, 3.837, 17.656], ["Ru", 2.29, 6.23, 17.781], ["Ru", 7.778, 6.247, 17.68], ["Ru", 4.934, 6.213, 17.712], ["Ru", 3.6, 8.635, 17.81], ["Ru", 9.042, 8.656, 17.685], ["Ru", 6.267, 8.539, 17.65], ["Ru", 9.082, 11.789, 19.883], ["Ru", 6.36, 11.793, 19.858], ["Ru", 3.667, 11.764, 19.904], ["Ru", 0.892, 2.289, 19.874], ["Ru", 6.325, 2.317, 19.854], ["Ru", 3.621, 2.308, 19.85], ["Ru", 2.286, 4.681, 19.9], ["Ru", 7.718, 4.694, 19.89], ["Ru", 5.001, 4.671, 19.874], ["Ru", 3.628, 7.05, 19.88], ["Ru", 0.903, 7.063, 19.899], ["Ru", 6.356, 7.035, 19.848], ["Ru", 5.005, 9.418, 19.855], ["Ru", 2.253, 9.433, 19.897], ["Ru", 7.694, 9.4, 19.855], ["Ru", 7.722, 10.991, 22.006], ["Ru", 5.02, 10.99, 22.015], ["Ru", 2.294, 11.002, 22.008], ["Ru", 7.671, 1.513, 22.008], ["Ru", 4.962, 1.513, 22.001], ["Ru", 2.248, 1.511, 21.998], ["Ru", 0.907, 3.877, 22.001], ["Ru", 6.342, 3.884, 21.998], ["Ru", 3.63, 3.879, 21.98], ["Ru", 2.271, 6.257, 22.005], ["Ru", 7.704, 6.262, 22.0], ["Ru", 4.994, 6.254, 21.986], ["Ru", 3.644, 8.623, 22.003], ["Ru", 9.064, 8.625, 21.999], ["Ru", 6.351, 8.614, 21.99], ["F", 1.63, 11.728, 15.267], ["F", 7.389, 11.039, 15.8], ["F", 0.432, 2.378, 15.28], ["F", 6.156, 1.844, 15.396], ["F", 2.547, 1.091, 15.68], ["F", 4.519, 0.45, 14.447], ["F", 4.047, 10.528, 15.273]]}, "run_times": ["r²SCAN relaxation of a bulk crystal, in our DFT code, 2 runs (1 to 2 atoms): 5 to 9 s each on 8 vCPUs (AMD EPYC).", "r²SCAN relaxation of the bulk crystals on their common plane lattice, in our DFT code (2 atoms): 57 s on 16 vCPUs (Intel Xeon 6975P-C).", "search for the stack's forms with the learned potentials PET-MAD-XS and PET-MAD, 4 runs (148 atoms): 3,281 to 6,063 s each on 16 vCPUs (AMD EPYC).", "r²SCAN relaxation of the stack, in our DFT code, 12 runs (146 to 150 atoms): 41 to 57 s each on one H100.", "r²SCAN single point of a strained bulk crystal, in our DFT code (1 atoms): 63 s on 16 vCPUs (AMD EPYC).", "r²SCAN single point, in our DFT code, 4 runs (58 to 148 atoms): 45 to 131 s each on one H100.", "search for the weakest cut with the learned potentials PET-MAD-XS and PET-MAD, 2 runs (147 atoms): 406 to 477 s each on 16 vCPUs (AMD EPYC, Intel Xeon).", "r²SCAN relaxation of one of the parted halves, in our DFT code, 12 runs (58 to 89 atoms): 131 to 530 s each on 16 vCPUs (AMD EPYC, AMD EPYC 9755, AMD EPYC 9R45, Intel Xeon, Intel Xeon 6975P-C, Intel Xeon Platinum 8488C).", "r²SCAN single point, in our DFT code, in which at least one calculation stopped for want of memory, 2 runs: 840 to 1,037 s each on 16 vCPUs (Intel Xeon).", "PBEsol relaxation of a bulk crystal, in our DFT code, 2 runs (1 to 2 atoms): 7 to 10 s each on 8 vCPUs (AMD EPYC).", "PBEsol single point, in our DFT code (58 atoms): 863 s on 16 vCPUs (Intel Xeon).", "RPBE relaxation of a bulk crystal, in our DFT code, 2 runs (1 to 2 atoms): 7 to 11 s each on 8 vCPUs (AMD EPYC).", "RPBE single point, in our DFT code (58 atoms): 569 s on 16 vCPUs (AMD EPYC).", "r²SCAN single point, in our DFT code (89 atoms): 2,867 s on 32 vCPUs (Intel Xeon).", "PBEsol single point, in our DFT code, in which at least one calculation stopped for want of memory: 245 s on 16 vCPUs (Intel Xeon).", "PBEsol single point, in our DFT code (89 atoms): 504 s on 32 vCPUs (Intel Xeon).", "RPBE single point, in our DFT code, in which at least one calculation stopped for want of memory: 268 s on 16 vCPUs (AMD EPYC).", "RPBE single point, in our DFT code (89 atoms): 532 s on 32 vCPUs (Intel Xeon).", "PBEsol single point, in our DFT code, in which at least one calculation stopped for want of memory: 568 s on 32 vCPUs (AMD EPYC).", "PBEsol single point, in our DFT code (147 atoms): 59 s on one H100.", "RPBE single point, in our DFT code, in which at least one calculation stopped for want of memory: 385 s on 32 vCPUs (AMD EPYC).", "RPBE single point, in our DFT code (147 atoms): 62 s on one H100.", "r²SCAN transmission in our DFT code, 3 runs (307 to 308 atoms): 276 to 307 s each on one H100.", "PBEsol transmission in our DFT code (307 atoms): 235 s on one H100.", "LAK transmission in our DFT code (307 atoms): 279 s on one H100."]}